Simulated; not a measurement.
{"series": "Capture at the levels of N_O in α-quartz SiO₂", "what_changes": "the charge", "about": "These values are gathered from the members' own records, and the series may have further members that aren't given here. A pair of members is compared in the methods that have both. The methods disagree on it if two put it in opposite orders, each by more than any stated margin, and it's otherwise too close to tell if one is within that margin. Signs are counted likewise. A percentage is null where the mean size is within the margin. Agreement between methods doesn't show that they're right.", "quantities": [{"quantity": "the level above the valence band, in eV", "methods_and_checks": ["DFT, in supercells of 120 to 224 sites, with the screened hybrid HSE06, r²SCAN with 1/ε∞ of exact exchange (DD-r²SCAN), the middle-range hybrid HISS and plain r²SCAN. Each has its own band edges and its own curves, along the line between the two charges' minima. A small v is a vacancy. HSE06's levels passed their lab check, missing 55 measured ones, mostly in Si, Ge and GaN, by 0.13 eV on average (10% of the gap), while HISS's and r²SCAN's failed it. HSE06's differences within a host missed by 0.14 eV, nearly their own mean size, its only three in oxides were about 0.4 eV too shallow, and no gate oxide or silicon nitride was checked."], "members": [{"member": "(+1/0)", "note": "Its own record has further notes.", "HSE06": 1.33, "DD-r²SCAN": 3.07, "HISS": 1.99, "r²SCAN": 0.53}, {"member": "(0/-1)", "note": "Its own record has further notes.", "HSE06": 3.75, "DD-r²SCAN": 5.64, "HISS": 4.54, "r²SCAN": 2.9}], "agreement": {"margin": 0.03, "all methods": {"on_each_member's_sign": {"agree": 2, "disagree": 0}, "on_each_pair's_order": {"disagree": 0}}, "DD-r²SCAN against HSE06": {"on_each_member's_sign": {"agree": 2, "disagree": 0}, "on_each_pair's_order": {"disagree": 0}, "mean_difference": 1.81, "mean_absolute_difference_as_percent_of_the_mean_size": 71.5, "mean_absolute_difference_in_changes_between_members_as_percent_of_their_mean_size": 6.2}, "HISS against HSE06": {"on_each_member's_sign": {"agree": 2, "disagree": 0}, "on_each_pair's_order": {"disagree": 0}, "mean_difference": 0.725, "mean_absolute_difference_as_percent_of_the_mean_size": 28.5, "mean_absolute_difference_in_changes_between_members_as_percent_of_their_mean_size": 5.4}, "r²SCAN against HSE06": {"on_each_member's_sign": {"agree": 2, "disagree": 0}, "on_each_pair's_order": {"disagree": 0}, "mean_difference": -0.825, "mean_absolute_difference_as_percent_of_the_mean_size": 32.5, "mean_absolute_difference_in_changes_between_members_as_percent_of_their_mean_size": 2.1}}}, {"quantity": "the mean of the two charges' relaxation energies, in eV", "methods_and_checks": ["DFT, in supercells of 120 to 224 sites, with the screened hybrid HSE06, r²SCAN with 1/ε∞ of exact exchange (DD-r²SCAN), the middle-range hybrid HISS and plain r²SCAN. Each has its own band edges and its own curves, along the line between the two charges' minima. A small v is a vacancy. These missed their lab check: 20 in HSE06, mostly in GaN, were too large by 0.17 eV on average (53% of their mean), as an offset and not a factor, though changes within a host were good to 28%."], "members": [{"member": "(+1/0)", "note": "Its own record has further notes. r²SCAN's rests on an extended curve.", "HSE06": 1.48, "DD-r²SCAN": 1.67, "HISS": 1.65, "r²SCAN": 1.22}, {"member": "(0/-1)", "note": "Its own record has further notes.", "HSE06": 1.33, "DD-r²SCAN": 1.4, "HISS": 1.39, "r²SCAN": 1.26}], "agreement": {"margin": 0.03, "all methods": {"on_each_member's_sign": {"agree": 2, "disagree": 0}, "on_each_pair's_order": {"agree": 0}}, "DD-r²SCAN against HSE06": {"on_each_member's_sign": {"agree": 2, "disagree": 0}, "on_each_pair's_order": {"disagree": 0}, "mean_difference": 0.13, "mean_absolute_difference_as_percent_of_the_mean_size": 9.3, "mean_absolute_difference_in_changes_between_members_as_percent_of_their_mean_size": 80.0}, "HISS against HSE06": {"on_each_member's_sign": {"agree": 2, "disagree": 0}, "on_each_pair's_order": {"disagree": 0}, "mean_difference": 0.115, "mean_absolute_difference_as_percent_of_the_mean_size": 8.2, "mean_absolute_difference_in_changes_between_members_as_percent_of_their_mean_size": 73.3}, "r²SCAN against HSE06": {"on_each_member's_sign": {"agree": 2, "disagree": 0}, "on_each_pair's_order": {"agree": 0}, "mean_difference": -0.165, "mean_absolute_difference_as_percent_of_the_mean_size": 11.7, "mean_absolute_difference_in_changes_between_members_as_percent_of_their_mean_size": 126.7}}}, {"quantity": "the classical barrier to capturing a hole, in eV, where the level is in the gap and the curves give one under 2.5", "methods_and_checks": ["DFT, in supercells of 120 to 224 sites, with the screened hybrid HSE06, r²SCAN with 1/ε∞ of exact exchange (DD-r²SCAN), the middle-range hybrid HISS and plain r²SCAN. Each has its own band edges and its own curves, along the line between the two charges' minima. A small v is a vacancy. These missed their lab check: half of 16 in HSE06 were 0.12 to 2.3 eV where the measured activation energy is under 0.09, so a high one doesn't show that the real capture is slow."], "members": [{"member": "(+1/0)", "note": "Its own record has further notes. r²SCAN's rests on an extended curve.", "HSE06": 0.0, "HISS": 0.03, "r²SCAN": 0.08}, {"member": "(0/-1)", "note": "Its own record has further notes. HSE06's and r²SCAN's rest on an extended curve."}]}]}